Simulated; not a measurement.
{"formula": "Zr8C5", "space_group": "P4_332", "property": "relaxed structure and formation energy", "method": {"name": "r²SCAN", "program": "dft", "known_error": "On alloys and other crystals with few anions or none in our tests, it missed measured formation enthalpies by 0.05 eV per atom and volumes by 1.5% on average. Its competing phases and elements may have used any of our builds. Put on one zero, their energies agreed within 0.13 meV per atom in nine of ten, but about one magnetic run in fifty ended in another state."}, "notes": ["A learned potential took the relaxation's first steps, and DFT finished it. No distortion of lower symmetry was looked for, except any that an order of spins or orbitals brings, so the crystal may be unstable against one.", "The hull is built from a list of measured and predicted phases of these elements, in the same method. Most of those were relaxed by a learned potential and then loosely by DFT, which in a few left the potential's cell as it was.", "In our tests the cohesive energies of 22 transition metals missed by 0.4 eV per atom on average, and a compound carries its elements' errors in proportion.", "The states at the Fermi level are averaged over about 0.1 eV.", "A label such as Zr1 counts that element's sites, in the structure's order.", "The formation energy is relative to ω-Zr (lower in r²SCAN than its usual form) and graphite."], "values": {"formation_energy_eV_per_atom": -0.846, "energy_above_hull_meV_per_atom": 6, "cohesive_energy_eV_per_atom": 7.28, "band_gap_eV": 0.0, "states_at_fermi_level_per_eV_per_atom": 0.4, "unenhanced_sommerfeld_coefficient_mJ_per_K2_per_mol_of_atoms": 0.94, "density_g_per_cm3": 6.24, "volume_Å3_per_atom": 16.17, "magnetic_order": "none", "dimensions_of_bonding": 3, "is_polar": false, "nearest_neighbours_Å": {"Zr–C": 2.27}, "neighbours": {"Zr1": "3 C at 2.27 Å and 12 Zr at 3.19 to 3.55 Å", "Zr2": "4 C at 2.29 to 2.39 Å and 12 Zr at 3.19 to 3.55 Å", "C1": "6 Zr at 2.30 Å", "C2": "6 Zr at 2.34 Å", "C3": "6 Zr (2 at 2.27, 2 at 2.29 and 2 at 2.39 Å)"}, "lowest_mixture_of_other_formulas": [{"formula": "Zr3C2", "space_group": "Fddd", "share_of_atoms": 0.769, "formation_energy_eV_per_atom": -0.885, "structure_is_from": "OQMD"}, {"formula": "Zr2C", "space_group": "Fd-3m", "share_of_atoms": 0.231, "formation_energy_eV_per_atom": -0.741, "structure_is_by_analogy": true}], "energy_above_that_mixture_meV_per_atom": 6}, "structure": {"cell": {"a": 9.438}, "sites": [["Zr", "8c", 0.3669, 0.3669, 0.3669], ["Zr", "24e", 0.1165, 0.8813, 0.1276], ["C", "4a", 0.125, 0.125, 0.125], ["C", "4b", 0.625, 0.625, 0.625], ["C", "12d", 0.125, 0.6238, 0.6262]], "relaxed_in": "r²SCAN", "before_relaxation": {"source": "a calculated one from the Open Quantum Materials Database", "space_group": "P4_332", "cell": {"a": 9.449}, "sites": [["Zr", "8c", 0.3675, 0.3675, 0.3675], ["Zr", "24e", 0.1168, 0.8809, 0.1274], ["C", "4a", 0.125, 0.125, 0.125], ["C", "4b", 0.625, 0.625, 0.625], ["C", "12d", 0.125, 0.6238, 0.6262]]}}, "notes_on_the_results": {"notes": ["Through its 3 C, Zr1 shares edges with 3 Zr, and corners with 9 Zr (Zr–C–Zr 94 to 177°). Through its 4 C, Zr2 shares edges with 5 Zr, and corners with 10 Zr (Zr–C–Zr 93 to 180°).", "Another structure of this formula, one built by analogy with a form of Ti₈C₅, in space group R-3m, lies 19 meV per atom above the crystal.", "No lower state came from starting with parallel spins."]}, "run_times": {"relaxation_and_ground_state": ["The learned potential PET-MAD, first guess at the structure, which DFT may not use (52 atoms): 16 s on 4 vCPUs (AMD EPYC).", "r²SCAN single point, 5 runs (52 atoms): from 12 s (54 k-points, light settings) to 62 s (54 k-points, spin-polarised, light settings) on 16 vCPUs, summing to 3.4 min.", "r²SCAN relaxation (52 atoms, 54 k-points, 4 steps): 53 s on 16 vCPUs (Intel Xeon).", "r²SCAN single point with band energies (52 atoms, 54 k-points, bands at 19 k-points): 24 s on 16 vCPUs (AMD EPYC).", "Together these used 75 vCPU-minutes."]}}